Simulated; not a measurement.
{"formula": "Bi2SiO5", "space_group": "C2/c", "property": "band gap under pressure", "method": {"name": "r²SCAN, from cells of slightly less and more volume with the shape and atoms relaxed, at 0 K", "program": "dft", "known_error": "In our tests of r²SCAN on nine mostly stiff crystals without moments, the gap's dE/d ln V was on average 1.0 eV from the measured one and its dE/dP 7 meV per GPa, though a soft crystal's error per GPa can be many times that."}, "notes": ["The slopes leave out spin–orbit coupling, which can change them.", "The remaining notes are on the crystal's structure and ground state.", "With spin–orbit coupling a gap in r²SCAN is usually too narrow, so it needn't be nearer the real one than the gap without."], "caution": "Some of these results are doubtful; see the notes after them.", "values": {"gap_slope_with_pressure_meV_per_GPa": null, "gap_slope_with_log_volume_eV": null, "least_direct_gap_slope_with_log_volume_eV": null, "hydrostatic_bulk_modulus_GPa": 44.3}, "measured": ["Measured on Bi2SiO5 (monoclinic ferroelectric, Cc): bulk modulus 69 GPa (300 K, high-pressure synchrotron powder XRD)."], "structure": {"cell": {"a": 14.447, "b": 6.884, "c": 11.095, "beta": 121.52}, "sites": [["Bi", "8f", 0.0471, 0.2461, 0.4877], ["Bi", "8f", 0.1474, 0.109, 0.8406], ["Si", "8f", 0.1802, 0.4176, 0.3211], ["O", "8f", 0.0208, 0.0788, 0.9004], ["O", "8f", 0.0987, 0.5223, 0.1707], ["O", "8f", 0.1269, 0.2117, 0.3286], ["O", "8f", 0.1932, 0.4461, 0.9505], ["O", "8f", 0.1998, 0.1151, 0.6569]], "relaxed_in": "r²SCAN", "starting_structure": "a calculated one from the Alexandria database"}, "ground_state": {"method": "r²SCAN", "program": "dft", "energy_above_hull_meV_per_atom": 49, "band_gap_eV": 3.47, "band_gap_with_spin_orbit_eV": 2.99, "magnetic_order": "none"}, "notes_on_the_results": {"notes": ["With 2% less and more volume (steps of 0.02 in ln V), and the shape and atoms relaxed, the pressure changes by +0.88 and −0.89 GPa, which is a bulk modulus of 44.3 GPa. Each 1% of volume changes a by 0.51%, b by 0.29% and c by 0.40%, and the angles too.", "The r²SCAN gap changes by +30 meV when squeezed and by −48 meV when stretched. Those make no single slope. The squeezed side alone gives a dE/d ln V of −1.51 eV and the stretched side −2.41, and neither counts as a result.", "The least direct gap changes by +4 meV when squeezed and by −89 meV when stretched. Those make no single slope. The squeezed side alone gives a dE/d ln V of −0.18 eV and the stretched side −4.43, and neither counts as a result.", "The remaining notes are on the crystal's structure and ground state.", "The crystal's relaxation moved far from the starting structure.", "Another structure of this formula, one from the Materials Project in space group Cmc2_1, lies 38 meV per atom below the crystal.", "Without spin–orbit coupling, a wide gap in r²SCAN of an oxide of Bi is typically within about 10% of the measured edge of absorption."]}, "run_times": {"this_property": ["r²SCAN relaxation in a fixed cell, 9 runs (32 atoms, 100 k-points): from 36 s (4 steps) to 60 s (7 steps) on 16 vCPUs (AMD EPYC), summing to 7.3 min.", "r²SCAN single point with band energies, 3 runs (32 atoms, 24 k-points, bands at 30 k-points): 10 to 13 s each on 16 vCPUs (AMD EPYC), summing to 35 s.", "Together these used 2.1 vCPU-hours."]}}